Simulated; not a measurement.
{"formula": "Y2Ge2O7", "space_group": "P4_32_12", "property": "electric field gradients and quadrupole couplings", "method": {"name": "r²SCAN", "program": "dft", "known_error": "In our tests on 74 crystals, 83 quadrupole couplings of various elements lay typically 10% from the measured ones, and within 25% four times in five, though small ones can be far off."}, "notes": ["The gradients are for atoms at rest. Vzz is the tensor's principal value of largest size. A coupling is the size of eQVzz/h, for the isotope's tabulated quadrupole moment Q (Stone, IAEA, INDC(NDS)-0833, 2021). A site's number counts its element's sites in the structure's order.", "The remaining notes are on the crystal's structure and ground state.", "A real form can lie above another if it is made at high pressure or temperature. DFT can also misrank two forms, as r²SCAN puts rutile above anatase, and hcp Co above bcc.", "The gap in r²SCAN is typically 20 to 30% too narrow, by our tests."], "caution": "Some of these results are doubtful; see the notes after them.", "structure": {"cell": {"a": 6.814, "c": 12.412}, "sites": [["Y", "8b", 0.1244, 0.3528, 0.385], ["Ge", "8b", 0.0994, 0.1525, 0.8696], ["O", "4a", 0.1959, 0.1959, 0], ["O", "8b", 0.0313, 0.0771, 0.6264], ["O", "8b", 0.0626, 0.6619, 0.3214], ["O", "8b", 0.1431, 0.3152, 0.205]], "relaxed_in": "r²SCAN", "starting_structure": "a measured one from the Crystallography Open Database"}, "values": {"sites": {"Y": {"Vzz_1e21_V_per_m2": 6.75, "asymmetry": 0.91}, "Ge": {"Vzz_1e21_V_per_m2": -8.22, "asymmetry": 0.53, "isotope": "73Ge", "quadrupole_coupling_size_MHz": 38.9, "highest_NQR_line_MHz": 6.34}, "O1": {"Vzz_1e21_V_per_m2": 12.0, "asymmetry": 0.31, "Vzz_axis": "at 23° to its shortest bond (to Ge)", "isotope": "17O", "quadrupole_coupling_size_MHz": 7.4, "highest_NQR_line_MHz": 2.18}, "O2": {"Vzz_1e21_V_per_m2": 9.0, "asymmetry": 0.19, "Vzz_axis": "at right angles to c (towards a neighbouring Ge)", "isotope": "17O", "quadrupole_coupling_size_MHz": 5.57, "highest_NQR_line_MHz": 1.66}, "O3": {"Vzz_1e21_V_per_m2": 7.88, "asymmetry": 0.05, "Vzz_axis": "towards a neighbouring Ge", "isotope": "17O", "quadrupole_coupling_size_MHz": 4.88, "highest_NQR_line_MHz": 1.46}, "O4": {"Vzz_1e21_V_per_m2": 9.62, "asymmetry": 0.13, "Vzz_axis": "towards a neighbouring Ge", "isotope": "17O", "quadrupole_coupling_size_MHz": 5.95, "highest_NQR_line_MHz": 1.78}}}, "ground_state": {"method": "r²SCAN", "program": "dft", "energy_above_hull_meV_per_atom": 8, "magnetic_order": "none"}, "notes_on_the_results": {"notes": ["By Löwdin's projections, O1's p orbital along the axis of Vzz holds 1.49 electrons, and the two across it 1.80 each on average; O2's p orbital along the axis of Vzz holds 1.54 electrons, and the two across it 1.76 each on average; O4's p orbital along the axis of Vzz holds 1.53 electrons, and the two across it 1.76 each on average. These counts move charge from anions to cations, so they compare only between sites with like neighbours, and to about 0.03 electron. They can explain a change of tens of percent in a gradient, but no smaller one.", "Where the asymmetry is near 1, Vzz's sign and axis say little.", "The remaining notes are on the crystal's structure and ground state.", "The crystal lies 8 meV per atom above another structure of this formula, one from the Materials Project in space group Fd-3m."]}, "run_times": {"this_property": ["r²SCAN single point with electric field gradients (44 atoms, 64 k-points): 11 s on 16 vCPUs (AMD EPYC).", "r²SCAN single point (44 atoms, 64 k-points): 17 s on 16 vCPUs (AMD EPYC).", "Together these used 7.5 vCPU-minutes."]}}